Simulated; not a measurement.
{"formula": "La3Co4Si4", "space_group": "I-43m", "property": "orbital make-up of the electronic states", "method": {"name": "r²SCAN, with Löwdin's projections of the states", "program": "our DFT code", "known_error": "In our tests on 61 crystals, our DFT code and VASP agreed within 0.05 eV on a centre and 1 point on a share nine times in ten, but another choice of orbitals often changes a share by 10 to 60% of itself, and typically moves a centre by 0.1 eV, or by 0.3 for an early metal's d and 0.7 for a metal's p."}, "notes": ["Our DFT code projects the states on free atoms' orbitals, made orthogonal by Löwdin's method, and our own script averages over energy, so counts and shares are approximate.", "A shell's centre is the mean energy of the middle 80% of its filled states, over all its element's atoms, and its marks are the means around their 10% and 90% points. Its count includes its share of the bonds, so a formally empty shell has one too.", "Energies are from the Fermi level, and states are counted down to −12 eV, or −17 for La 5d and Si 3p. A shell may have gaps between its marks, so its centre is a mean and needn't be a level. Weight in a distant band can pull a mark far out, and the centre too.", "Densities of states are of both spins, and are converged to about 5%, except beside narrow peaks and in dips. Those at the Fermi level are averaged over about 0.1 eV, so beside a steep edge they take in its tail.", "The rest of the states lies in shells that aren't named, such as most elements' outer s, or in no orbital, as between the atoms. Most metals' empty p shells aren't projected on, so their neighbours' counts and shares take in part of that weight.", "The d shell of La is wide enough to take in part of the neighbours' states, so its weight in the filled states and at the Fermi level can be too high.", "The f shell of La is empty in the free atom, so its count is mixed in from other states, and its weight in the filled states and at the Fermi level depends much on the projection.", "The remaining notes are on the crystal's structure and ground state.", "r²SCAN puts the magnetic metals Cr, Fe and Co too low in energy beside many of their compounds, so one that has been made can seem unstable, most of all where that element is among its competing phases.", "r²SCAN can give a metal moments that are too large, or that the real one lacks, and can choose the wrong order."], "caution": "The crystal's structure or ground state is in some doubt; see the notes after the results.", "structure": {"cell": {"a": 7.311}, "sites": [["La", "6b", 0, 0.5, 0.5], ["Co", "8c", 0.1308, 0.1308, 0.1308], ["Si", "8c", 0.3143, 0.3143, 0.3143]], "relaxed_in": "r²SCAN", "starting_structure": "a calculated one from the Alexandria database"}, "values": {"filled_shells": {"La 5d": {"electrons_per_atom": 2.4, "centre_eV": -2.89, "lower_mark_eV": -7.7, "upper_mark_eV": -0.6}, "La 4f": {"electrons_per_atom": 0.2, "centre_eV": -1.78, "lower_mark_eV": -4.6, "upper_mark_eV": -0.4}, "Co 3d": {"electrons_per_atom": 7.9, "centre_eV": -2.03, "lower_mark_eV": -3.6, "upper_mark_eV": -0.8}, "Si 3p": {"electrons_per_atom": 2.9, "centre_eV": -3.02, "lower_mark_eV": -5.2, "upper_mark_eV": -1.0}}, "states_at_the_fermi_level_per_eV_per_atom": 0.42, "mean_states_per_eV_per_atom_in_ranges_from_the_fermi_level": {"−1.5 to 0 eV": 1.0, "−0.3 to 0 eV": 0.41, "0 to 0.3 eV": 0.46, "0 to 1.5 eV": 0.66}, "shares_at_the_fermi_level_percent": {"Co 3d": 43, "La 5d": 27, "Si 3p": 18, "La 4f": 5, "the rest": 7}, "states_at_the_fermi_level_per_eV_per_atom_of_its_element": {"La 5d": 0.41, "La 4f": 0.07, "Co 3d": 0.5, "Si 3p": 0.21}}, "ground_state": {"method": "r²SCAN", "program": "our DFT code", "energy_above_hull_meV_per_atom": 45, "magnetic_order": "antiferromagnetic"}, "notes_on_the_results": {"notes": ["Within 1.5 eV of the Fermi level the density of states, per eV and atom and averaged over about 0.1 eV, is highest (1.76) at −1.15 eV. It stays above half of that from −2.23 to −0.58 eV, which reaches beyond those 1.5 eV. Within 1.5 eV of the Fermi level it is lowest (0.072) at +0.55 eV.", "The remaining notes are on the crystal's structure and ground state.", "Learned potentials relaxed some other structures of this formula and put them higher, and DFT didn't calculate them, so one may still be lower."]}, "run_times": {"this_property": ["Our DFT code, r²SCAN single point with density of states (22 atoms, 5×5×5 k-mesh, 9×9×9 k-mesh for the density of states, spin-polarised): 60 s on 16 vCPUs (AMD EPYC)."]}}